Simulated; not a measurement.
{"formula": "C6H9NO6", "space_group": "Cc", "property": "band gap under pressure", "method": {"name": "r²SCAN+rVV10, from cells of slightly less and more volume with the shape and atoms relaxed, at 0 K", "program": "dft", "known_error": "In our tests of r²SCAN on nine mostly stiff crystals without moments, the gap's dE/d ln V was on average 1.0 eV from the measured one and its dE/dP 7 meV per GPa, though a soft crystal's error per GPa can be many times that."}, "notes": ["Its molecules, chains or layers are only weakly bound to one another, so the modulus, and any slope per GPa, is rough.", "The remaining notes are on the crystal's structure and ground state.", "In a crystal of molecules, the gap in r²SCAN+rVV10 was typically 35 to 45% narrower than by G₀W₀ in our tests."], "caution": "Some of these results are doubtful; see the notes after them.", "structure": {"cell": {"a": 7.758, "b": 18.551, "c": 6.379, "beta": 127.77}, "sites": [["C", "4a", 0, 0.051, 0], ["C", "4a", -0.0124, 0.3421, 0.1677], ["C", "4a", 0.1729, 0.3676, 0.9638], ["C", "4a", 0.2173, 0.2886, 0.9587], ["C", "4a", 0.375, 0.3807, 0.4514], ["C", "4a", 0.3792, 0.1102, 0.7496], ["H", "4a", 0.0164, 0.382, 0.7771], ["H", "4a", 0.0614, 0.2951, 0.2952], ["H", "4a", 0.1143, 0.4378, 0.1623], ["H", "4a", 0.2247, 0.2154, 0.7507], ["H", "4a", 0.2882, 0.0089, 0.2502], ["H", "4a", 0.3, 0.4012, 0.9887], ["H", "4a", 0.3463, 0.3779, 0.5987], ["H", "4a", 0.3666, 0.1756, 0.4642], ["H", "4a", 0.4637, 0.3329, 0.4671], ["O", "4a", 0.2023, 0.0563, 0.2118], ["O", "4a", 0.2118, 0.2721, 0.7554], ["O", "4a", 0.2307, 0.138, 0.7475], ["O", "4a", 0.2523, 0.2459, 0.1262], ["O", "4a", 0.4138, 0.4986, 0.8561], ["O", "4a", 0.4458, 0.0463, 0.8107], ["N", "4a", 0.1596, 0.3842, 0.1826]], "relaxed_in": "r²SCAN+rVV10", "starting_structure": "a measured one from the Crystallography Open Database"}, "values": {"gap_slope_with_pressure_meV_per_GPa": -39.9, "gap_slope_with_log_volume_eV": 0.86, "least_direct_gap_slope_with_log_volume_eV": 0.63, "hydrostatic_bulk_modulus_GPa": 21.5}, "ground_state": {"method": "r²SCAN+rVV10", "program": "dft", "energy_above_hull_meV_per_atom": 154, "band_gap_eV": 5.34, "magnetic_order": "none"}, "notes_on_the_results": {"notes": ["With 2% less and more volume (steps of 0.02 in ln V), and the shape and atoms relaxed, the pressure changes by +0.46 and −0.40 GPa, which is a bulk modulus of 21.5 GPa. Each 1% of volume changes a by 0.52%, b by −0.01% and c by 0.50%, and the angles too.", "The r²SCAN+rVV10 gap changes by −17 meV when squeezed and by +18 meV when stretched, so dE/d ln V is 0.86 eV and dE/dP is −39.9 meV per GPa.", "The least direct gap changes by −12 meV when squeezed and by +13 meV when stretched, so its dE/d ln V is 0.63 eV and its dE/dP is −29.3 meV per GPa.", "A slope of under 1 eV in the volume is within the method's error, so even its sign is unsure."]}, "run_times": {"this_property": ["r²SCAN+rVV10 relaxation in a fixed cell, 9 runs (44 atoms, 96 k-points): from 21 s (4 steps) to 63 s (7 steps) on 16 vCPUs, summing to 5.9 min.", "r²SCAN+rVV10 single point with band energies, 3 runs (44 atoms, 32 k-points, bands at 59 k-points): 14 to 19 s each on 16 vCPUs (AMD EPYC), summing to 49 s.", "Together these used 1.8 vCPU-hours."]}}